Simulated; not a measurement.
{"formula": "Li2SrPuBr8", "space_group": "P-1", "property": "magnetic ground state among collinear orders", "method": {"name": "r²SCAN+rVV10", "program": "dft", "known_error": "On compounds of Ce, Yb and the actinides in our tests, it told rightly whether a magnet has a net moment or is an antiferromagnet in 29 of 41, and gave moments to 30 of 43 that have no magnetic order."}, "notes": ["The moments are spins alone, and a site's is that within a sphere whose radius is about 0.4 of its atom's shortest bond.", "A label such as Br2 counts that element's sites, in the structure's order.", "The values with spin–orbit coupling rest on a further run, with no atom moved and the spins started along c. All the others leave it out. A small change in an actinide's spin doesn't show that the coupling matters little.", "A partly filled 5f shell has several states in r²SCAN, and a calculation can end in one that is up to 0.1 eV per atom above the lowest, with another gap and another ranking of the magnetic orders.", "The moments on plutonium are the spins alone, without the orbital moment, which opposes the spin and is usually as large or larger. The real moments on plutonium, and their order, may be quite different, or they may vanish.", "r²SCAN puts the filled 5f levels of plutonium too high and the empty ones too low, so the real gap may be much wider than r²SCAN's, as it was by 1.5 to 2 eV in our tests of three dioxides."], "caution": "Some of these results are doubtful; see the notes after them.", "structure": {"cell": {"a": 6.705, "b": 6.888, "c": 8.858, "alpha": 71.45, "beta": 89.33, "gamma": 79.03}, "sites": [["Li", "2i", 0.4613, 0.3488, 0.1748], ["Sr", "1a", 0, 0, 0], ["Pu", "1b", 0, 0, 0.5], ["Br", "2i", 0.0922, 0.269, 0.2037], ["Br", "2i", 0.1296, 0.2296, 0.669], ["Br", "2i", 0.3766, 0.751, 0.5466], ["Br", "2i", 0.4176, 0.736, 0.0679]], "relaxed_in": "r²SCAN+rVV10", "starting_structure": "a calculated one from the Alexandria database"}, "values": {"magnetic_order": "ferromagnetic", "kind_of_order_is_decided_in_this_method": false, "net_moment_μB_per_formula_unit": 4.0, "magnetisation_T": 0.12, "site_moments_μB": {"Pu": 4.02, "Br2": -0.04, "Br3": -0.05}, "with_spin_orbit": {"sizes_of_spin_moments_μB": {"Pu": 3.82}, "net_spin_moment_μB_per_formula_unit": 3.86}, "without_it_on_the_same_k_points": {"sizes_of_spin_moments_μB": {"Pu": 4.02}, "net_spin_moment_μB_per_formula_unit": 4.0}, "list_of_orders": [{"order": "spins opposed in none of the Pu–Pu pairs at 6.70 Å, all at 6.89 Å and none at 8.86 Å", "energy_meV_per_magnetic_atom": -1.2}, {"order": "spins opposed in none of the Pu–Pu pairs at 6.70 Å, none at 6.89 Å and all at 8.86 Å", "energy_meV_per_magnetic_atom": -1.1}, {"order": "spins opposed in all of the Pu–Pu pairs at 6.70 Å, none at 6.89 Å and none at 8.86 Å", "energy_meV_per_magnetic_atom": -1.0}, {"order": "spins opposed in all of the Pu–Pu pairs at 6.70 Å, all at 6.89 Å and all at 8.86 Å", "energy_meV_per_magnetic_atom": -1.0}, {"order": "parallel spins", "energy_meV_per_magnetic_atom": 0}]}, "ground_state": {"method": "r²SCAN+rVV10", "program": "dft", "energy_above_hull_meV_per_atom": 53}, "notes_on_the_results": {"notes": ["By their coarse meshes of k-points, the list's energies can be several meV off.", "The magnetic order is undecided, since the lowest states are too close to rank with confidence. One of them has opposed spins and no net moment, and the values are for another.", "This is the lowest state found from eight collinear starts. The list's distances and energies, per Pu, are from rougher runs with fewer k-points, on the structure relaxed from parallel spins. With the full k-points, and relaxed only where that promised a gain, the best other state lies 0.1 meV per Pu higher. In the rougher runs, an opposed order at −1.0 meV per Pu has a gap in r²SCAN+rVV10 that is 0.06 eV wider than parallel spins'. The list leaves out further states, from −0.9 up."]}}